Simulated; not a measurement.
{"formula": "BaPd2", "space_group": "Fd-3m", "property": "Seebeck coefficient against doping and temperature", "of": {"carriers": "electrons"}, "method": {"name": "Boltzmann equation at a constant relaxation time, on HSE06's bands with spin–orbit coupling, as our own script fitted them to its levels and r²SCAN's", "program": "The DFT code and BoltzTraP2 26.3.1", "known_error": "In our tests on five undoped semimetals at 300 K, it had the wrong sign in two, and missed the measured coefficients by 8 to 79 μV/K, while it gave another, Fe₂VAl, a false gap of about 1 eV. In later tests with the DFT code on ScAs and WSi₂, whose bands overlap by over 1 eV, it had the right signs, and missed their small coefficients by up to 7 μV/K. Our only test on a doped crystal whose bands overlap by over 0.1 eV in r²SCAN was Cu₃SbSe₄, which is really a semiconductor, and there it missed measured coefficients by up to 370 μV/K."}, "notes": ["BoltzTraP2 interpolated the bands from 598 k-points that symmetry leaves distinct, and misses further points near the edges by about 2 meV.", "Each mass is that of one parabolic band with as many electrons and the same conductivity or Seebeck coefficient. Those are of the electrons alone, and count the undoped crystal's own among them.", "While one sign of carrier conducts, the coefficient depends on how the relaxation time changes with energy, and not on its length. The second set of values has scattering in proportion to the density of states, which in doped crystals missed measurements by more, nearly always falling short, and sometimes had the wrong sign. Among undoped semimetals it had the measured sign in CoSi, NbP, NbAs, TaAs and ScAs, but on r²SCAN's bands not in Fe₂VAl.", "Doping only moves the Fermi level in the static crystal's bands, which is crude at 10²¹ per cm³. Phonon drag and polarons are left out, and whether the crystal can be so doped or so heated isn't calculated."], "caution": "Some of these results are doubtful; see the notes after them.", "structure": {"origin_choice": 2, "cell": {"a": 8.013}, "sites": [["Ba", "8a", 0.125, 0.125, 0.125], ["Pd", "16d", 0.5, 0.5, 0.5]], "relaxed_in": "r²SCAN", "starting_structure": "a calculated one from the Materials Project"}, "values": {"net_doping_per_cm3": [1e+18, 1e+19, 1e+20, 1e+21], "seebeck_coefficient_microvolt_per_K": {"300 K": [-29, -29, -30, -30], "600 K": [-41, -41, -44, -54], "900 K": [-43, -43, -47, -64]}, "seebeck_coefficient_with_scattering_by_density_of_states_microvolt_per_K": {"300 K": [46, 46, 39, 18], "600 K": [89, 89, 88, 64], "900 K": [97, 97, 99, 95]}, "conductivity_over_relaxation_time_1e18_per_ohm_m_s": {"300 K": [86, 87, 90, 120], "600 K": [88, 88, 91, 120], "900 K": [92, 92, 94, 120]}, "undoped_seebeck_coefficient_microvolt_per_K": {"300 K": -29, "600 K": -41, "900 K": -43}, "undoped_seebeck_coefficient_with_scattering_by_density_of_states_microvolt_per_K": {"300 K": 46, "600 K": 89, "900 K": 97}, "undoped_conductivity_over_relaxation_time_1e18_per_ohm_m_s": {"300 K": 86, "600 K": 88, "900 K": 92}, "undoped_carriers_of_each_sign_per_cm3": {"300 K": 4.2e+20, "600 K": 4.8e+20, "900 K": 5.6e+20}, "fermi_level_above_the_conduction_band_bottom_eV": {"300 K": [0.32, 0.32, 0.33, 0.4], "600 K": [0.3, 0.3, 0.31, 0.38], "900 K": [0.26, 0.26, 0.27, 0.36]}, "conductivity_mass_in_electron_masses": {"300 K": [0.34, 0.34, 0.35, 0.41], "600 K": [0.39, 0.39, 0.4, 0.46], "900 K": [0.46, 0.46, 0.46, 0.52]}, "seebeck_mass_in_electron_masses": {"300 K": [2.0, 2.0, 2.0, 2.3], "600 K": [2.1, 2.1, 2.1, 2.4], "900 K": [2.2, 2.2, 2.2, 2.4]}, "highest_power_factor_over_relaxation_time_1e10_W_per_m_K2_s": {"300 K": 11, "600 K": 34, "900 K": 49}, "doping_at_that_power_factor_per_cm3": {"300 K": 1e+21, "600 K": 1e+21, "900 K": 1e+21}, "seebeck_coefficient_at_that_power_factor_microvolt_per_K": {"300 K": -30, "600 K": -54, "900 K": -64}, "overlap_of_these_bands_eV": 0.59}, "ground_state": {"method": "r²SCAN", "program": "dft", "energy_above_hull_meV_per_atom": 0, "magnetic_order": "none"}, "notes_on_the_results": {"notes": ["The bands are r²SCAN's, corrected by a fit to HSE06's own levels at 71 k-points. Near the edges the fit misses a point that is left out of it by about 9 meV, on average.", "The bands have an overlap of 0.59 eV, against an overlap of 0.58 eV in r²SCAN with spin–orbit coupling. A narrow gap or an overlap can change much with the method, and these results with it. HSE06 was made self-consistent on a thin k-mesh, which can widen a narrow gap by about 0.05 eV.", "Within 0.3 eV of their bottom, the conduction bands have minima at Γ (one valley) and at a point near k = (0.5, 0.5, 0) (12 valleys, 0.25 eV higher). Here k is in the reciprocal axes of the conventional cell. Valleys with a barrier of under 15 meV between them count as one.", "If the real crystal has a gap, even HSE06 may leave it too narrow or closed, since the structure was relaxed without one, which can move the bonds that set it.", "The undoped crystal's own electrons and holes change the coefficient by 10 μV/K or more up to 10²¹ per cm³ at 300 K, up to 10²¹ at 600 K and up to 10²¹ at 900 K, and the second set's often at heavier doping and lower temperature too. Those values hang on the overlap, and on giving electrons and holes the same relaxation time.", "The undoped values hang on the overlap, and the coefficient above all on the assumption that electrons and holes have the same relaxation time. At 300, 600 and 900 K the two sets disagree even in its sign, so the bands alone don't settle it.", "The highest power factor is sought among the dopings of 10¹⁷ to 10²¹ per cm³ that give the coefficient the carriers' own sign, and leave the Fermi level within 0.5 eV of the overlap. At 300, 600 and 900 K it is still rising at one of those limits. At 300, 600 and 900 K its coefficient is under 100 μV/K in size, so the carriers' own conduction of heat would leave a poor thermoelectric."]}, "run_times": {"this_property": ["r²SCAN+SOC single point with band energies, 7 runs (6 atoms, 432 k-points): from 10 s (bands at 20 k-points) to 41 s (bands at 127 k-points) on 16 vCPUs (AMD EPYC), summing to 2.8 min.", "r²SCAN+SOC single point with band energies, 3 runs (6 atoms, 432 k-points): from 16 s (bands at 4 k-points) to 23 s (bands at 11 k-points) on 4 vCPUs (AMD EPYC), summing to 57 s.", "Gaussian-process model of a hybrid's correction to the bands, 4 runs: 2 to 3 s each on 4 vCPUs (Intel Xeon), summing to 10 s.", "HSE06+SOC single point with band energies, 3 runs (6 atoms, 3×3×3 k-mesh, light settings): from 4.4 min (bands at 20 k-points) to 5.6 min (bands at 27 k-points) on 16 vCPUs (AMD EPYC), summing to 15 min.", "BoltzTraP2, band interpolation and Boltzmann transport (6 atoms, 9 bands, 598 irreducible k-points): 23 s on 4 vCPUs (Intel Xeon).", "BoltzTraP2, band interpolation and search for valleys (6 atoms, 9 bands, 598 irreducible k-points): 19 s on 4 vCPUs (Intel Xeon).", "Together these used 4.8 vCPU-hours."]}}